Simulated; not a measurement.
{"formula": "Ba10N5Cl4F", "space_group": "R-3m", "property": "refractive index and optical absorption", "method": {"name": "r²SCAN+rVV10 by independent particles, moved to HSE06's gap, without excitons, local fields, phonons or spin–orbit coupling", "program": "dft", "known_error": "In our tests on 54 crystals with direct gaps over 1.2 eV, it missed the refractive index measured below the gap by 3% on average, while Abbe numbers were about a quarter too high, and absorption near the edge was often only half the measured."}, "notes": ["The onsets share the error of HSE06's gap. In our tests on 150 semiconductors to which it gave 1 to 4 eV, HSE06 missed the measured gap by 0.3 eV on average, and was up to about 1 eV too narrow in ionic ones.", "Coordinates of k are in the reciprocal axes of the conventional cell.", "The remaining notes are on the crystal's structure and ground state.", "The gap in r²SCAN+rVV10 is typically 20 to 30% too narrow, by our tests."], "caution": "Some of these results are doubtful; see the notes after them.", "structure": {"cell": {"a": 4.055, "c": 110.679}, "sites": [["Ba", "6c", 0, 0, 0.0555], ["Ba", "6c", 0, 0, 0.151], ["Ba", "6c", 0, 0, 0.2512], ["Ba", "6c", 0, 0, 0.3467], ["Ba", "6c", 0, 0, 0.4576], ["N", "3a", 0, 0, 0], ["N", "6c", 0, 0, 0.1957], ["N", "6c", 0, 0, 0.4021], ["Cl", "6c", 0, 0, 0.1032], ["Cl", "6c", 0, 0, 0.2989], ["F", "3b", 0, 0, 0.5]], "relaxed_in": "r²SCAN+rVV10", "starting_structure": "a guess, made by putting other elements into another crystal's structure, and relaxing or resizing it with learned potentials"}, "values": {"refractive_index_at_long_wavelengths": 2.17, "electronic_permittivity": 4.72, "refractive_index_at_589_nm": 2.36, "refractive_index_at_589_nm_by_polarisation": {"across c": 2.37, "along c": 2.35}, "birefringence_at_long_wavelengths": 0.014, "birefringence_at_589_nm": 0.018, "abbe_number": null, "onset_of_direct_absorption_at_1_per_μm_eV": 2.21, "onset_above_band_gap_eV": 0.34, "onset_of_direct_absorption_at_10_per_μm_eV": 2.97, "direct_absorption_at_589_nm_per_μm": 0.39, "efficiency_of_an_ideal_solar_cell_0.5_μm_thick_by_direct_absorption_percent": 16.4}, "ground_state": {"method": "r²SCAN+rVV10", "program": "dft", "energy_above_hull_meV_per_atom": 1, "magnetic_order": "none"}, "notes_on_the_results": {"notes": ["Every transition is moved up by 0.73 eV, which makes the least direct gap 1.86 eV, as in HSE06. That is also its band gap.", "The transition across r²SCAN+rVV10's least direct gap, at the zone-boundary point k = (0, 0.5, 1), is weak: its Kane energy 2|p|²/m is 0.01 eV, as a mean over polarisations (0.01 across c and 0.02 along c). No transition at that point up to 3.0 eV higher has a mean Kane energy of 1 eV.", "Direct absorption that is under 1 per μm, but can still matter in a thick piece, begins at the least direct gap of 1.86 eV.", "Some polarisation reaches 1 per μm at 2.20 eV, and at 2.54 eV all of them do, a spread of 0.34 eV. By axis, it is first reached at 2.20 eV across c and 2.54 eV along c.", "Up to 9 eV, the mean ε₂, smoothed by 0.1 eV, has peaks of 2.6 at 3.6 eV, 5.2 at 5.1 eV and 4.6 at 7.4 eV.", "Light of 589 nm lies above the direct gap, so the index there is the real part of a complex one, which we haven't tested and which can change fast with the wavelength. The mean index rises by 0.1691 from 656 to 486 nm, for an Abbe number of 8.1, which doesn't count, since the crystal absorbs at or near those wavelengths.", "Sunlight (AM1.5G) offers 17.9 mA/cm² above the band gap of 1.86 eV, of which a film 500 nm thick on a mirror, with no reflection at its front, absorbs 11.5. With only the radiative loss of a perfect absorber with that gap, a film's efficiency would be 16.4%."]}, "run_times": {"this_property": ["HSE06 single point with band energies (20 atoms, 49 k-points, bands at 2 k-points): 30 s on 16 vCPUs (AMD EPYC).", "r²SCAN+rVV10 single point with independent-particle optics (20 atoms, 49 k-points, 225 bands, k·p interpolation between the k-points): 1.8 min on 4 vCPUs (Intel Xeon).", "r²SCAN+rVV10 single point with independent-particle optics (20 atoms, 49 k-points, 1 k-point for the optics, 81 empty bands): 82 s on 4 vCPUs (Intel Xeon).", "Together these used 21 vCPU-minutes."]}}